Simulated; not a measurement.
{"formula": "Ir5In2Sn5", "space_group": "I4mm", "property": "orbital make-up of the electronic states", "method": {"name": "r²SCAN, with Löwdin's projections of the states", "program": "our DFT code", "known_error": "In our tests on 61 crystals, our DFT code and VASP agreed within 0.05 eV on a centre and 1 point on a share nine times in ten, but another choice of orbitals often changes a share by 10 to 60% of itself, and typically moves a centre by 0.1 eV, or by 0.3 for an early metal's d and 0.7 for a metal's p."}, "notes": ["Our DFT code projects the states on free atoms' orbitals, made orthogonal by Löwdin's method, and our own script averages over energy, so counts and shares are approximate.", "A shell's centre is the mean energy of the middle 80% of its filled states, over all its element's atoms, and its marks are the means around their 10% and 90% points. Its count includes its share of the bonds, so a formally empty shell has one too.", "Energies are from the Fermi level, and states are counted down to −12 eV, or −17 for In 5s, In 5p, Sn 5s and Sn 5p. A shell may have gaps between its marks, so its centre is a mean and needn't be a level. Weight in a distant band can pull a mark far out, and the centre too.", "Densities of states are of both spins, and are converged to about 5%, except beside narrow peaks and in dips. Those at the Fermi level are averaged over about 0.1 eV, so beside a steep edge they take in its tail.", "The rest of the states lies in shells that aren't named, such as most elements' outer s, or in no orbital, as between the atoms. Most metals' empty p shells aren't projected on, so their neighbours' counts and shares take in part of that weight.", "These states are calculated without spin–orbit coupling, which would split In 5p, Ir 5d and Sn 5p."], "structure": {"cell": {"a": 8.595, "c": 6.467}, "sites": [["Ir", "2a", 0, 0, 0], ["Ir", "8d", 0.2375, 0, 0.3194], ["In", "4b", 0, 0.5, 0.0798], ["Sn", "2a", 0, 0, 0.6017], ["Sn", "8c", 0.2167, 0.2167, 0.991]], "relaxed_in": "r²SCAN", "starting_structure": "a calculated one, made by putting other elements into a structure from the Materials Project or the Crystallography Open Database and relaxing it with the learned potential PET-OMat"}, "values": {"filled_shells": {"Ir 5d": {"electrons_per_atom": 8.2, "centre_eV": -2.89, "lower_mark_eV": -5.4, "upper_mark_eV": -1.1}, "In 5s": {"electrons_per_atom": 1.1, "centre_eV": -6.14, "lower_mark_eV": -9.3, "upper_mark_eV": -3.3}, "In 5p": {"electrons_per_atom": 2.0, "centre_eV": -3.88, "lower_mark_eV": -9.1, "upper_mark_eV": -0.8}, "Sn 5s": {"electrons_per_atom": 1.4, "centre_eV": -7.98, "lower_mark_eV": -10.4, "upper_mark_eV": -3.1}, "Sn 5p": {"electrons_per_atom": 2.5, "centre_eV": -3.97, "lower_mark_eV": -7.8, "upper_mark_eV": -1.1}}, "states_at_the_fermi_level_per_eV_per_atom": 0.54, "mean_states_per_eV_per_atom_in_ranges_from_the_fermi_level": {"−1.5 to 0 eV": 0.64, "−0.3 to 0 eV": 0.3, "0 to 0.3 eV": 0.51, "0 to 1.5 eV": 0.31}, "shares_at_the_fermi_level_percent": {"Ir 5d": 51, "Sn 5p": 25, "In 5p": 8, "Sn 5s": 5, "In 5s": 2, "the rest": 8}, "states_at_the_fermi_level_per_eV_per_atom_of_its_element": {"Ir 5d": 0.67, "In 5s": 0.062, "In 5p": 0.27, "Sn 5s": 0.069, "Sn 5p": 0.32}}, "ground_state": {"method": "r²SCAN", "program": "our DFT code", "energy_above_hull_meV_per_atom": 29, "magnetic_order": "none"}, "notes_on_the_results": {"notes": ["Within 1.5 eV of the Fermi level the density of states, per eV and atom and averaged over about 0.1 eV, is highest (1.18) at the lower end of that range. Within 1.5 eV of the Fermi level it is lowest (0.13) at +0.80 eV."]}, "run_times": {"this_property": ["Our DFT code, r²SCAN single point with density of states (12 atoms, 7×7×7 k-mesh, 13×13×13 k-mesh for the density of states): 65 s on 16 vCPUs (AMD EPYC)."]}}